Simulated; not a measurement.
{"formula": "Ca3La2Ir2", "space_group": "C2/m", "property": "electric field gradients and quadrupole couplings", "method": {"name": "r²SCAN", "program": "dft", "known_error": "These runs use's own PAW data, which differ from the ground state's."}, "notes": ["The gradients are for atoms at rest. Vzz is the tensor's principal value of largest size. A coupling is the size of eQVzz/h, for the isotope's tabulated quadrupole moment Q (Stone, IAEA, INDC(NDS)-0833, 2021). A site's number counts its element's sites in the structure's order.", "Spin–orbit coupling is left out, which can move the gradients at and beside Ir. In our tests it moved some heavy elements' by next to nothing, and Bi's in Bi₂Se₃ by over half."], "caution": "Some of these results are doubtful; see the notes after them.", "structure": {"cell": {"a": 13.001, "b": 4.053, "c": 8.581, "beta": 111.72}, "sites": [["Ca", "2a", 0, 0, 0], ["Ca", "4i", 0.1321, 0, 0.4235], ["La", "4i", 0.3267, 0, 0.1861], ["Ir", "4i", 0.313, 0, 0.803]], "relaxed_in": "r²SCAN", "starting_structure": "a calculated one from the Alexandria database"}, "values": {"sites": {"Ca1": {"Vzz_1e21_V_per_m2": 4.79, "asymmetry": 0.12, "isotope": "43Ca", "quadrupole_coupling_size_MHz": 4.73, "highest_NQR_line_MHz": 1.01}, "Ca2": {"Vzz_1e21_V_per_m2": -0.44, "asymmetry": 0.74, "isotope": "43Ca", "quadrupole_coupling_size_MHz": 0.43, "highest_NQR_line_MHz": 0.087}, "La": {"Vzz_1e21_V_per_m2": -2.91, "asymmetry": 0.23, "isotope": "139La", "quadrupole_coupling_size_MHz": 14.5, "highest_NQR_line_MHz": 3.09}, "Ir": {"Vzz_1e21_V_per_m2": -21.6, "asymmetry": 0.4, "Vzz_axis": "at 90° to its shortest bond (to La)", "isotope": "191Ir", "quadrupole_coupling_size_MHz": 426, "highest_NQR_line_MHz": 218}}}, "ground_state": {"method": "r²SCAN", "program": "dft", "energy_above_hull_meV_per_atom": 0, "magnetic_order": "none"}, "notes_on_the_results": {"notes": ["By Löwdin's projections in the DFT code, Ir's d orbitals hold 8.22 electrons, and dxy + dx²−y² − (dxz + dyz)/2 − dz² is −0.04, with z along the axis of Vzz. These counts move charge from anions to cations, so they compare only between sites with like neighbours, and to about 0.03 electron. A positive imbalance makes Vzz more positive, but uneven p orbitals, which aren't counted, often outweigh it.", "The gradient at Ir is less sure than the known error says.", "At Ca1, Ca2 and La, a coarser mesh of k-points may change the gradient by up to a quarter, or by 0.04 × 10²¹ V/m² where it is small."]}, "run_times": {"this_property": ["r²SCAN single point with electric field gradients (7 atoms, 1,920 k-points): 66 s on 16 vCPUs (Intel Xeon).", "r²SCAN single point with electric field gradients on a coarser k-mesh as a check (7 atoms, 972 k-points): 2.1 min on 4 vCPUs (Intel Xeon).", "r²SCAN single point (7 atoms, 441 k-points): 13 s on 16 vCPUs (AMD EPYC).", "Together these used 30 vCPU-minutes."]}}